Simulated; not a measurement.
{"formula": "K2PuSbTe4", "space_group": "P2/m", "property": "effective masses", "method": {"name": "r²SCAN+rVV10 without spin–orbit coupling or phonons, as the bare bands' conductivity masses, averaged over each edge's carriers at 300 K", "program": "The DFT code and BoltzTraP2 26.3.1"}, "notes": ["A carrier's mass is the harmonic mean over directions.", "The distance to the next band is the least at one k-point, among the states within 0.1 eV of the edge.", "A density-of-states mass is that of one band with both spins which would hold as many carriers.", "The moments are held in their order, which a real crystal may have lost at 300 K. Another order, even of nearly the same energy, can halve or double a heavy mass.", "Values are capped at 50 mₑ. A heavier mass is only rough, and the interpolation's noise can make it far too light.", "In reality an actinide's 5f bands are much changed by spin–orbit coupling and by correlation, which are left out, so the figures for any edge that is made of them are only a rough guide.", "Coordinates of k are in the reciprocal axes of the conventional cell.", "The remaining notes are on the crystal's structure and ground state.", "A partly filled 5f shell has several states in r²SCAN, and a calculation can end in one that is up to 0.1 eV per atom above the lowest, with another gap and another ranking of the magnetic orders.", "The ground state's two gaps alone don't show whether spin–orbit coupling has inverted the bands.", "With moments on an open 5f shell, the gap in r²SCAN+rVV10 was typically one to two thirds of HSE06's in our tests, both without spin–orbit coupling, which may narrow them.", "With spin–orbit coupling a gap in r²SCAN+rVV10 is usually too narrow, unless the bands are inverted, so it needn't be nearer the real one than the gap without.", "r²SCAN+rVV10 can choose the wrong magnetic order, or give one to a crystal that really has none."], "caution": "Some of these results are doubtful; see the notes after them.", "values": {"electron_mass_mₑ": 8.9, "electron_masses_by_direction_mₑ": {"along b": 6.2, "at 2° from a": 6.5, "at 2° from the normal to the ab plane": 48}, "electron_density_of_states_mass_mₑ": 8.2, "effective_density_of_conduction_states_at_300_K_per_cm3": 5.9e+20, "conduction_bottom_at": "zone-boundary point k = (0.5, 0.5, 0)", "distance_to_the_next_conduction_band_of_its_spin_eV": 0.0, "distance_to_the_conduction_bottom_of_the_other_spin_eV": 0.39, "hole_mass_mₑ": 7.3, "hole_masses_by_direction_mₑ": {"along b": 4.4, "at 2° from a": 6.1, "at 2° from the normal to the ab plane": "over 50"}, "hole_density_of_states_mass_mₑ": 4.0, "effective_density_of_valence_states_at_300_K_per_cm3": 2e+20, "valence_top_at": "zone-boundary point k = (0.5, 0, 0)", "distance_to_the_next_valence_band_of_its_spin_eV": 0.0, "distance_to_the_valence_top_of_the_other_spin_eV": 0.4}, "structure": {"cell": {"a": 7.903, "b": 4.508, "c": 8.481, "beta": 107.87}, "sites": [["K", "1a", 0, 0, 0], ["K", "1e", 0.5, 0.5, 0], ["Pu", "1f", 0, 0.5, 0.5], ["Sb", "1g", 0.5, 0, 0.5], ["Te", "2m", 0.2429, 0, 0.7116], ["Te", "2n", 0.2683, 0.5, 0.2888]], "relaxed_in": "r²SCAN+rVV10", "starting_structure": "a calculated one from the Alexandria database"}, "ground_state": {"method": "r²SCAN+rVV10", "program": "dft", "energy_above_hull_meV_per_atom": 6, "magnetic_order": "ferromagnetic", "kind_of_order_is_decided_in_this_method": false}, "notes_on_the_results": {"notes": ["Two bands of one spin meet at the conduction bottom, to within 5 meV.", "Holes, whose edge lies at the zone-boundary point k = (0.5, 0, 0): 4.36 mₑ along b, 6.06 at 2° from a and 54 at 2° from the normal to the ab plane, with a harmonic mean of 7.26. Their density-of-states mass, that of one band with both spins which would hold as many carriers as all their valleys do, is 3.96 mₑ. At the edge's own wavevector, the next band of its spin lies 0.07 eV lower. Among the states within 0.1 eV of the edge, that vertical distance falls to zero. The other spin's edge lies about 0.40 eV lower.", "HSE06 puts the conduction bottom at zone-boundary point k = (0.5, 0, 0), so the electrons' masses may differ from these.", "HSE06 puts the valence top at zone-boundary point k = (0, 0.5, 0), so the holes' masses may differ from these.", "The gap of these bands, 0.79 eV, is well under HSE06's, 1.57, so their edges may be other states than the real ones, or have other shapes.", "The remaining notes are on the crystal's structure and ground state.", "The ground state's moments on plutonium are the spins alone, without the orbital moments that spin–orbit coupling brings. The real moments on plutonium, and their order, may be quite different, or they may vanish.", "The magnetic order is undecided, since the lowest states are too close to rank with confidence.", "The gap depends on the order: in r²SCAN+rVV10 and on the same k-points, another state, with opposed spins and no net moment, has a gap that is 0.09 eV wider."], "on_the_method": {"known_error": "We have no test on magnets or on bands as narrow as its electrons' and holes', whose masses depend strongly on the functional, and whose real carriers often hop as small polarons."}}, "run_times": {"this_property": ["r²SCAN+rVV10 single point with band energies, 6 runs (8 atoms, 128 k-points, spin-polarised): from 44 s (bands at 14 k-points) to 2.6 min (bands at 287 k-points) on 16 vCPUs, summing to 9.9 min.", "BoltzTraP2, band interpolation and Boltzmann transport (8 atoms, 9 bands, 578 irreducible k-points): 30 s on 4 vCPUs (Intel Xeon).", "Together these used 2.7 vCPU-hours."]}}